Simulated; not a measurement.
{"formula": "ScPd6In", "space_group": "P4/mmm", "property": "Bader charges", "method": {"name": "r²SCAN, with Bader's analysis of the density", "program": "our DFT code", "known_error": "In our tests on over 100 crystals, our DFT code's and VASP's mean charges of an element differed by 0.01 e in the median, and by about 0.3 e at most, in perchlorates, where our DFT code's match a calculation with all the electrons."}, "notes": ["Sites are numbered by element in the order of the structure's list, and are given only where an element's atoms differ by 0.05 e or more.", "A Bader charge is not an oxidation state: in a salt it's usually smaller, and in an alloy it also counts how the atoms share the space.", "Our own script averages the atoms' charges, and gives any maximum of the density on a bond between two like atoms of a non-metal or metalloid to those atoms.", "Electrons between the atoms, as in an electride, count as an atom's unless the density has a maximum there."], "values": {"mean_charges_e": {"Sc": 1.66, "Pd": -0.42, "In": 0.83}, "charges_of_unlike_sites_e": {"Pd1": -0.52, "Pd2": -0.3, "Pd3": -0.42}, "mean_basin_volumes_Å3": {"Sc": 9.8, "Pd": 17.0, "In": 14.7}}, "structure": {"cell": {"a": 3.975, "c": 8.021}, "sites": [["Sc", "1a", 0, 0, 0], ["Pd", "1c", 0.5, 0.5, 0], ["Pd", "1d", 0.5, 0.5, 0.5], ["Pd", "4i", 0, 0.5, 0.2474], ["In", "1b", 0, 0, 0.5]], "relaxed_in": "r²SCAN", "starting_structure": "a calculated one from the Alexandria database"}, "ground_state": {"method": "r²SCAN", "program": "our DFT code", "energy_above_hull_meV_per_atom": 7, "magnetic_order": "none"}, "run_times": {"this_property": ["Our DFT code, r²SCAN single point with Bader charges (8 atoms, 648 k-points): 20 s on 4 vCPUs (AMD EPYC)."]}}